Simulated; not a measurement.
{"material": "amorphous SiO₂/largely crystalline HfO₂ with an oxide layer of P, at 3.6×10¹⁴ cations/cm²", "family": "thinner and thicker dipole layers between amorphous silica and largely crystalline hafnia", "design": {"dopant": "P", "codopant": null, "share": 50, "cations": 4}, "added_cations_1e14_per_cm2": {"P": 3.63}, "method": "Learned potentials made this structure. NEP89 quenched the two films, and PET-MAD relaxed them, and then, with every mass set to 25 u, melted the middle of the stack at 5000 K, held it at 3200 K for 4.5 ps, cooled it to 1400 K in 9 ps and then to 100 K, and relaxed it. r²SCAN at 500 eV (PAW, Γ point, dipole correction) then relaxed it for up to 12 steps, towards 0.12 eV/Å. Atoms tagged 0 stayed where the potentials put them, and those tagged 2 moved as one body. The undoped stacks' and crystalline oxides' values were calculated beforehand in the DFT code, with the same PAW files. A threshold shift is the vacuum step of a blank, which is the same stack with a layer of HfO₂, less this stack's. In trials with P alone, at eight cations a cell, no chain of bonds joined the silica to the hafnia in 3 of 16 cells. The shift of such a cell is that of two separate faces with the oxide between them, and not of a bonded gate stack. The blank's layer has as many cations as this one. What HSE06 adds to the blank is taken from a blank with eight. No cell was tested for whether bonds still join the silica to the hafnia.", "check_against_measurements": "At this dose the method failed its check. With La, Al and Y, mean shifts from the blank were 0.165 V off, where predicting no shift gives 0.166, though the three came out in the measured order. From the stack with no layer, which wasn't the check's zero, they were 0.05 V off. The measured values were interpolated or scaled from other doses, and the other elements and quantities are unchecked at this one. No measured shift was compared for P.", "limits": "There is no silicon channel, gate metal or fixed charge, and the layer was put at the interface by hand. The potentials have no explicit long-range electrostatics. PET-MAD's energies favour large dipoles more than r²SCAN's do, so it probably exaggerates differences between layers. The slab's free faces can set its gap. The melt's height is fixed by an assumed volume for each oxide, which the added thickness mostly repeats.", "note": "This is one small glass. Its step scatters from glass to glass by 0.6 to 1.2 V, depending on the layer, so only the mean of many is a prediction. A state's shares are as the DFT code divides it among the atoms, and another division would give other shares.", "zero_of_the_shifts": "The blank only adds HfO₂ to HfO₂, which should shift nothing, yet its vacuum step lies 0.21 ± 0.05 V from that of the stack with no layer, for an unknown cause. So the zero of these shifts is unsure by about that much, and those from the blank were mostly more negative than the measured ones.", "threshold_shift_of_all_cells_V": {"mean": -0.43, "standard_error": 0.091, "cells": 123, "mean_from_the_stack_with_no_layer": -0.207}, "left_out_of_the_mean_because": "the gap was under 0.2 eV", "r2SCAN": {"vacuum_step_hafnia_less_silica_eV": -4.294, "slab_gap_eV": 0.046, "highest_filled_state_shares": {"O": 0.94, "Si": 0.06, "Hf": 0.0, "P": 0.0}, "lowest_empty_state_shares": {"O": 0.38, "Si": 0.0, "Hf": 0.62, "P": 0.0}, "threshold_shift_V": 2.831, "largest_force_left_eV_per_angstrom": 0.049, "dopants": {"P": {"effective_coordination_number": 3.88, "oxygen_bond_angstrom": 1.533, "share_of_its_oxygens_on_Si": 0.06, "share_of_its_oxygens_on_Hf": 0.88}}, "Si_O_Si_bridges": 46, "oxygens_on_one_Si": 4, "O_O_bonds": 0}, "structure_from_the_learned_potentials": {"cell_angstrom": [10.5, 10.5, 28.0], "elements": "O Si O Si O O Si Si O Si O Si O O O O Si O O O O Si Si O O O Si O O O O O Si O O O O Si O O O O Si O O Si Si Si O O O Si O O Si O O O O O O Si Si O O O O O Si Si Si Si O O O O O Hf O Hf O Hf O O O O Hf O O O Hf O O O Hf Hf O O O O O Hf O O O Hf O O O O O Hf Hf Hf Hf Hf Hf O O Hf O O O O Hf Hf O Hf O O Hf O Hf O O O O Hf Hf Hf O O O O O P O O P O O P P O O O O O", "tags": "11000111100000111010100001100110101010001001010000001100100111111111110012121112111122121221121111122122122212211212212221221212222211112212121111111111111111", "positions_angstrom": [[0.646, 3.301, 14.153], [6.911, 2.299, 10.992], [5.775, 4.204, 5.329], [0.482, 7.724, 5.972], [7.397, 4.171, 7.339], [2.845, 3.876, 9.853], [5.47, 10.487, 10.475], [4.293, 8.138, 11.491], [6.918, 3.543, 12.011], [7.151, 4.893, 5.892], [1.87, 5.605, 8.207], [2.647, 4.184, 8.218], [4.549, 8.046, 6.23], [10.038, 4.964, 7.204], [6.975, 2.681, 9.422], [6.951, 5.346, 10.233], [6.296, 6.659, 9.604], [0.224, 9.252, 5.428], [7.548, 7.703, 9.542], [6.677, 8.81, 7.343], [5.586, 1.423, 11.209], [1.114, 0.074, 5.88], [10.056, 5.0, 5.572], [2.691, 8.866, 8.133], [0.391, 0.531, 7.248], [1.179, 4.965, 11.659], [2.608, 4.157, 11.455], [0.072, 7.45, 7.548], [1.223, 1.496, 5.099], [10.181, 5.913, 9.714], [0.126, 1.519, 12.163], [8.544, 4.627, 5.068], [2.778, 9.664, 9.556], [0.797, 4.043, 5.092], [2.447, 2.748, 12.301], [3.434, 2.932, 5.383], [6.826, 10.203, 9.616], [5.918, 7.465, 6.861], [4.088, 4.281, 7.482], [10.306, 6.548, 5.09], [4.098, 7.403, 12.914], [8.363, 1.619, 7.434], [0.286, 5.98, 8.228], [9.851, 3.44, 10.561], [2.669, 10.062, 5.934], [7.318, 5.085, 11.79], [9.507, 0.617, 8.056], [7.537, 9.067, 8.688], [5.611, 6.534, 8.153], [2.092, 7.518, 5.92], [8.942, 9.605, 8.161], [4.738, 3.371, 6.286], [8.22, 1.468, 11.426], [9.877, 1.133, 9.514], [7.131, 2.637, 7.823], [1.788, 3.089, 7.346], [8.924, 5.379, 11.999], [5.706, 2.26, 7.056], [6.842, 6.506, 5.924], [6.333, 5.897, 12.783], [4.249, 10.41, 9.444], [9.691, 1.86, 10.899], [4.738, 5.932, 13.165], [5.084, 7.094, 10.551], [3.835, 4.905, 12.241], [2.917, 8.526, 10.763], [5.257, 9.424, 11.678], [1.674, 0.202, 9.958], [1.208, 2.153, 13.134], [10.171, 4.952, 11.016], [1.808, 2.898, 5.708], [3.081, 8.616, 6.568], [2.879, 0.628, 16.31], [1.976, 8.985, 22.928], [0.752, 2.585, 16.949], [5.476, 8.983, 22.924], [1.762, 7.751, 18.51], [0.131, 6.474, 18.682], [5.184, 0.028, 19.166], [3.727, 2.586, 22.49], [2.049, 2.65, 19.184], [3.885, 1.742, 18.928], [3.878, 2.852, 17.129], [0.245, 10.252, 17.366], [3.729, 4.055, 21.099], [7.228, 4.054, 21.108], [5.115, 4.534, 16.222], [1.985, 6.542, 22.873], [9.046, 7.717, 19.079], [0.226, 4.058, 21.112], [7.226, 2.581, 22.495], [6.729, 1.062, 14.792], [5.441, 2.868, 19.34], [8.976, 6.541, 22.88], [3.58, 6.669, 18.844], [0.185, 1.409, 18.716], [8.655, 2.507, 15.519], [6.687, 2.137, 17.012], [1.972, 5.364, 19.291], [1.98, 3.734, 22.92], [7.23, 1.329, 20.909], [4.868, 1.392, 15.526], [3.735, 6.583, 20.914], [0.219, 1.332, 20.914], [10.236, 7.591, 16.84], [5.479, 5.172, 21.396], [0.224, 9.304, 21.114], [7.229, 6.582, 20.918], [9.064, 8.126, 14.677], [3.725, 9.303, 21.108], [8.974, 3.733, 22.928], [10.132, 3.807, 15.717], [2.1, 3.943, 17.708], [3.728, 7.834, 22.501], [2.01, 9.422, 17.423], [0.226, 7.837, 22.508], [8.976, 5.174, 21.404], [2.242, 0.127, 19.044], [5.478, 1.29, 22.86], [7.226, 7.834, 22.504], [3.725, 1.328, 20.908], [9.18, 10.479, 19.271], [7.228, 9.301, 21.11], [5.478, 6.539, 22.874], [8.961, 9.261, 17.73], [0.225, 2.586, 22.498], [6.81, 4.787, 17.447], [5.477, 10.417, 21.391], [0.228, 6.584, 20.922], [8.974, 8.985, 22.932], [1.975, 10.421, 21.397], [5.474, 3.731, 22.921], [7.333, 6.56, 18.657], [2.099, 9.12, 15.295], [3.559, 5.425, 17.265], [8.754, 5.182, 19.216], [1.975, 1.294, 22.865], [8.975, 10.421, 21.398], [7.306, 3.304, 18.782], [1.979, 5.174, 21.398], [0.491, 5.078, 17.21], [8.972, 1.29, 22.871], [9.091, 2.546, 18.582], [5.449, 6.037, 19.238], [7.879, 7.241, 16.735], [2.568, 0.003, 14.874], [5.042, 3.172, 14.852], [8.251, 0.226, 16.555], [9.116, 7.124, 15.739], [4.727, 5.771, 14.787], [6.686, 8.711, 18.353], [7.633, 1.46, 15.944], [5.412, 9.484, 18.042], [4.169, 8.528, 18.018], [5.402, 10.225, 16.743], [1.524, 0.84, 14.129], [9.284, 5.638, 15.364], [3.912, 0.196, 14.169]]}, "structure_after_r2SCAN": {"cell_angstrom": [10.5, 10.5, 28.0], "elements": "O Si O Si O O Si Si O Si O Si O O O O Si O O O O Si Si O O O Si O O O O O Si O O O O Si O O O O Si O O Si Si Si O O O Si O O Si O O O O O O Si Si O O O O O Si Si Si Si O O O O O Hf O Hf O Hf O O O O Hf O O O Hf O O O Hf Hf O O O O O Hf O O O Hf O O O O O Hf Hf Hf Hf Hf Hf O O Hf O O O O Hf Hf O Hf O O Hf O Hf O O O O Hf Hf Hf O O O O O P O O P O O P P O O O O O", "tags": "11000111100000111010100001100110101010001001010000001100100111111111110012121112111122121221121111122122122212211212212221221212222211112212121111111111111111", "positions_angstrom": [[0.878, 3.012, 14.107], [6.89, 2.249, 10.983], [5.775, 4.204, 5.329], [0.482, 7.724, 5.972], [7.397, 4.171, 7.339], [2.858, 3.821, 9.819], [5.488, 10.417, 10.468], [4.334, 8.036, 11.46], [6.896, 3.518, 11.987], [7.151, 4.893, 5.892], [1.87, 5.605, 8.207], [2.647, 4.184, 8.218], [4.549, 8.046, 6.23], [10.038, 4.964, 7.204], [6.956, 2.655, 9.428], [7.056, 5.311, 10.172], [6.327, 6.615, 9.586], [0.224, 9.252, 5.428], [7.528, 7.708, 9.556], [6.677, 8.81, 7.343], [5.593, 1.342, 11.248], [1.114, 0.074, 5.88], [10.056, 5.0, 5.572], [2.691, 8.866, 8.133], [0.391, 0.531, 7.248], [1.227, 4.842, 11.683], [2.648, 4.046, 11.405], [0.072, 7.45, 7.548], [1.223, 1.496, 5.099], [10.222, 5.877, 9.735], [0.092, 1.419, 12.138], [8.544, 4.627, 5.068], [2.758, 9.637, 9.586], [0.797, 4.043, 5.092], [2.54, 2.577, 12.175], [3.434, 2.932, 5.383], [6.856, 10.214, 9.618], [5.918, 7.465, 6.861], [4.088, 4.281, 7.482], [10.306, 6.548, 5.09], [4.155, 7.288, 12.908], [8.363, 1.619, 7.434], [0.286, 5.98, 8.228], [9.889, 3.386, 10.559], [2.669, 10.062, 5.934], [7.385, 5.031, 11.725], [9.507, 0.617, 8.056], [7.537, 9.067, 8.688], [5.611, 6.534, 8.153], [2.092, 7.518, 5.92], [8.942, 9.605, 8.161], [4.738, 3.371, 6.286], [8.213, 1.462, 11.454], [9.862, 1.1, 9.513], [7.131, 2.637, 7.823], [1.788, 3.089, 7.346], [8.981, 5.295, 12.001], [5.706, 2.26, 7.056], [6.842, 6.506, 5.924], [6.419, 5.87, 12.721], [4.27, 10.324, 9.461], [9.673, 1.816, 10.878], [4.814, 5.814, 13.03], [5.112, 6.925, 10.586], [3.895, 4.776, 12.166], [2.969, 8.428, 10.75], [5.338, 9.295, 11.635], [1.681, 0.119, 10.095], [1.33, 1.906, 12.962], [10.228, 4.892, 11.006], [1.808, 2.898, 5.708], [3.081, 8.616, 6.568], [2.837, -0.07, 16.059], [1.836, 8.269, 22.493], [0.563, 1.904, 16.616], [5.336, 8.266, 22.489], [1.638, 7.081, 18.145], [-0.0, 5.812, 18.288], [5.016, -0.721, 18.745], [3.587, 1.869, 22.055], [1.939, 1.955, 18.773], [3.725, 0.999, 18.459], [3.764, 2.201, 16.74], [0.092, 9.578, 16.954], [3.589, 3.339, 20.664], [7.088, 3.337, 20.673], [5.003, 3.974, 15.849], [1.845, 5.826, 22.438], [8.912, 7.044, 18.671], [0.086, 3.342, 20.676], [7.086, 1.864, 22.06], [6.643, 0.458, 14.347], [5.306, 2.093, 18.914], [8.836, 5.825, 22.444], [3.435, 5.987, 18.398], [0.047, 0.712, 18.292], [8.606, 1.838, 15.084], [6.615, 1.488, 16.568], [1.855, 4.663, 18.874], [1.84, 3.017, 22.485], [7.09, 0.612, 20.474], [4.822, 0.82, 15.103], [3.594, 5.867, 20.479], [0.078, 0.616, 20.478], [10.178, 6.934, 16.448], [5.339, 4.456, 20.961], [0.084, 8.587, 20.679], [7.089, 5.865, 20.482], [8.985, 7.605, 14.361], [3.585, 8.587, 20.672], [8.834, 3.016, 22.493], [9.988, 3.231, 15.378], [1.966, 3.237, 17.285], [3.588, 7.118, 22.066], [1.827, 8.713, 16.979], [0.086, 7.12, 22.073], [8.836, 4.457, 20.969], [2.046, -0.597, 18.647], [5.337, 0.573, 22.425], [7.086, 7.117, 22.069], [3.585, 0.612, 20.473], [9.021, 9.77, 18.847], [7.088, 8.584, 20.675], [5.338, 5.823, 22.439], [8.812, 8.575, 17.28], [0.085, 1.869, 22.063], [6.722, 4.115, 17.043], [5.337, 9.701, 20.956], [0.088, 5.868, 20.487], [8.834, 8.268, 22.497], [1.835, 9.704, 20.962], [5.334, 3.015, 22.486], [7.208, 5.874, 18.228], [1.86, 8.635, 14.844], [3.36, 4.772, 16.822], [8.631, 4.502, 18.814], [1.834, 0.577, 22.43], [8.834, 9.704, 20.963], [7.155, 2.598, 18.37], [1.839, 4.458, 20.963], [0.312, 4.392, 16.878], [8.832, 0.574, 22.436], [8.931, 1.839, 18.249], [5.304, 5.345, 18.785], [7.81, 6.594, 16.343], [2.462, -0.507, 14.552], [4.901, 2.632, 14.476], [8.152, -0.431, 16.113], [9.036, 6.519, 15.332], [4.824, 5.418, 14.63], [6.532, 8.002, 17.917], [7.566, 0.811, 15.499], [5.275, 8.789, 17.575], [4.034, 7.829, 17.509], [5.334, 9.596, 16.324], [1.55, 0.546, 13.941], [9.185, 5.049, 14.934], [3.795, -0.376, 13.829]]}, "run_times": ["melt and quench of 2 cells with the learned potential PET-MAD, 64 runs (158 atoms): 2,179 to 6,415 s each on 4 vCPUs (AMD EPYC, Intel Xeon).", "r²SCAN relaxation, 128 runs (158 atoms): 103 to 735 s each on 16 vCPUs (AMD EPYC, Intel Xeon).", "HSE06 single point, 4 runs (158 atoms): 361 to 470 s each on 16 vCPUs (AMD EPYC)."]}